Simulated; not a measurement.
{"material": "amorphous SiO₂/largely crystalline HfO₂ with an oxide layer of 50% Ag and 50% Y, at 10.9×10¹⁴ cations/cm²", "family": "thinner and thicker dipole layers between amorphous silica and largely crystalline hafnia", "design": {"dopant": "Ag", "codopant": "Y", "share": 50, "cations": 12}, "added_cations_1e14_per_cm2": {"Ag": 5.44, "Y": 5.44}, "method": "Learned potentials made this structure. NEP89 quenched the two films, and PET-MAD relaxed them, and then, with every mass set to 25 u, melted the middle of the stack at 5000 K, held it at 3200 K for 4.5 ps, cooled it to 1400 K in 9 ps and then to 100 K, and relaxed it. r²SCAN at 500 eV (PAW, Γ point, dipole correction) then relaxed it for up to 12 steps, towards 0.12 eV/Å. Atoms tagged 0 stayed where the potentials put them, and those tagged 2 moved as one body. The undoped stacks' and crystalline oxides' values were calculated beforehand in the DFT code, with the same PAW files. A threshold shift is the vacuum step of a blank, which is the same stack with a layer of HfO₂, less this stack's. The blank's layer has as many cations as this one. What HSE06 adds to the blank is taken from a blank with eight. No cell was tested for whether bonds still join the silica to the hafnia.", "check_against_measurements": "At this dose the method failed its check. With La, Al and Y, mean shifts from the blank were 0.37 V off, where predicting no shift gives 0.29, though the three came out in the measured order. From the stack with no layer, which wasn't the check's zero, they were 0.20 V off. The measured values were interpolated or scaled from other doses, and the other elements and quantities are unchecked at this one. No measured shift was compared for Ag. Measured with Y alone, in other stacks: −0.14 V for 0.1 nm of its oxide, and −0.22 V for 0.7 nm (Zheng et al., IEEE Transactions on Electron Devices, 2022).", "limits": "There is no silicon channel, gate metal or fixed charge, and the layer was put at the interface by hand. The potentials have no explicit long-range electrostatics. PET-MAD's energies favour large dipoles more than r²SCAN's do, so it probably exaggerates differences between layers. The slab's free faces can set its gap. The melt's height is fixed by an assumed volume for each oxide, which the added thickness mostly repeats.", "note": "This is one small glass. Its step scatters from glass to glass by 0.6 to 1.2 V, depending on the layer, so only the mean of many is a prediction. A state's shares are as the DFT code divides it among the atoms, and another division would give other shares.", "zero_of_the_shifts": "The blank only adds HfO₂ to HfO₂, which should shift nothing, yet its vacuum step lies 0.41 ± 0.05 V from that of the stack with no layer, for an unknown cause. So the zero of these shifts is unsure by about that much, and those from the blank were mostly more negative than the measured ones.", "threshold_shift_of_all_cells_V": {"mean": -1.019, "standard_error": 0.088, "cells": 117, "mean_from_the_stack_with_no_layer": -0.579}, "r2SCAN": {"vacuum_step_hafnia_less_silica_eV": 0.292, "slab_gap_eV": 1.713, "highest_filled_state_shares": {"O": 0.96, "Si": 0.0, "Hf": 0.04, "Ag": 0.0, "Y": 0.0}, "lowest_empty_state_shares": {"O": 0.35, "Si": 0.03, "Hf": 0.0, "Ag": 0.61, "Y": 0.0}, "threshold_shift_V": -2.275, "largest_force_left_eV_per_angstrom": 0.102, "dopants": {"Ag": {"effective_coordination_number": 2.54, "oxygen_bond_angstrom": 2.262, "share_of_its_oxygens_on_Si": 0.79, "share_of_its_oxygens_on_Hf": 0.36}, "Y": {"effective_coordination_number": 5.72, "oxygen_bond_angstrom": 2.284, "share_of_its_oxygens_on_Si": 0.26, "share_of_its_oxygens_on_Hf": 0.93}}, "Si_O_Si_bridges": 41, "oxygens_on_one_Si": 14, "O_O_bonds": 0}, "structure_from_the_learned_potentials": {"cell_angstrom": [10.5, 10.5, 30.0], "elements": "O Si O O O O O O O O O O O Si Si Si O O Si Si O O O O Si Si O Si Si O Si O Si O O O O Si O Si Si O O O Si O O O O O Si O O O O O O O Si O Si O Si O O Si Si Si Si O O O Hf O O Hf Hf O O O O O O O O O O O O Hf O O O Hf O Hf O O O O O O Hf O Hf O O Hf Hf Hf O O Hf O O O Hf Hf O O O O Hf O Hf Hf O Hf O Hf O Hf O O Hf Hf O O O Hf O O O Hf O O O Ag O Ag O Y Y Y O Y O Ag Ag Ag O Y Y O Ag O O O", "tags": "011001110001000011001101111100011001001110000010100101100001111000110011111211222221112122211112112122211122112122221122112121221122211222111212111111111111111111111111", "positions_angstrom": [[9.02, 7.674, 6.055], [8.594, 6.801, 14.25], [2.368, 7.617, 10.945], [6.569, 7.898, 8.664], [5.704, 0.952, 7.706], [0.203, 9.05, 11.922], [8.343, 2.716, 13.164], [2.958, 1.642, 9.628], [7.184, 9.766, 6.117], [5.627, 4.313, 5.488], [6.888, 3.154, 7.373], [1.176, 2.88, 10.953], [9.786, 10.264, 6.014], [10.114, 6.482, 6.393], [3.222, 9.884, 6.335], [6.782, 3.162, 5.745], [10.495, 7.087, 10.27], [6.058, 1.37, 13.406], [4.653, 4.762, 6.754], [9.652, 3.538, 6.029], [5.619, 5.621, 10.261], [0.087, 4.886, 12.309], [3.261, 10.345, 7.887], [5.9, 2.892, 9.733], [6.723, 2.867, 13.449], [1.568, 6.774, 9.821], [1.789, 9.977, 10.198], [9.669, 7.879, 11.426], [9.175, 4.836, 8.651], [6.327, 1.685, 5.254], [5.993, 0.391, 6.182], [7.116, 10.453, 9.728], [2.76, 2.514, 10.983], [0.166, 2.249, 5.888], [3.303, 5.57, 6.33], [9.101, 7.206, 12.772], [5.41, 5.811, 7.72], [2.508, 6.942, 6.747], [0.27, 1.579, 13.438], [5.39, 4.078, 10.807], [7.649, 8.991, 9.334], [2.224, 7.022, 8.339], [3.272, 8.268, 6.254], [9.987, 6.098, 7.985], [8.67, 9.215, 6.545], [1.891, 0.118, 5.713], [8.324, 8.372, 10.668], [4.352, 3.371, 7.591], [2.228, 1.266, 15.076], [10.084, 5.055, 5.582], [0.534, 0.724, 6.417], [9.657, 4.152, 10.01], [1.067, 7.062, 6.035], [2.713, 9.46, 12.811], [6.155, 3.806, 12.191], [8.748, 9.251, 8.167], [8.274, 3.358, 5.173], [9.363, 3.619, 7.612], [5.638, 2.512, 8.179], [3.804, 3.748, 10.964], [6.204, 6.944, 15.788], [1.653, 3.566, 14.09], [0.518, 4.354, 10.893], [4.597, 10.316, 5.614], [0.81, 0.624, 8.046], [6.348, 6.304, 8.92], [1.863, 2.006, 13.692], [1.854, 9.057, 11.556], [2.168, 0.381, 8.936], [7.698, 5.417, 8.915], [6.965, 7.045, 14.356], [1.617, 5.182, 10.035], [9.464, 8.692, 17.243], [8.936, 5.244, 14.555], [7.334, 8.94, 21.112], [2.086, 0.801, 24.394], [1.856, 10.196, 18.035], [0.047, 9.452, 18.812], [3.835, 7.2, 24.826], [3.835, 10.006, 24.767], [7.334, 10.008, 24.774], [7.337, 1.95, 24.825], [3.836, 4.757, 24.772], [6.274, 0.91, 19.747], [1.757, 3.676, 18.869], [9.182, 1.215, 19.995], [9.076, 4.804, 22.818], [2.458, 8.175, 18.711], [9.085, 7.525, 23.01], [9.085, 0.803, 24.397], [5.584, 10.052, 22.813], [1.789, 0.771, 19.733], [3.439, 6.138, 20.727], [5.569, 9.859, 20.74], [6.002, 3.953, 18.954], [2.086, 6.051, 24.399], [6.409, 3.533, 14.868], [8.094, 9.317, 18.731], [9.075, 10.052, 22.812], [9.139, 3.727, 18.842], [7.334, 4.759, 24.78], [5.585, 4.803, 22.817], [5.587, 0.802, 24.398], [0.75, 9.432, 16.382], [5.352, 5.083, 20.526], [3.815, 8.846, 21.18], [3.836, 1.948, 24.824], [0.337, 3.388, 23.298], [2.15, 4.536, 20.654], [4.207, 7.953, 17.691], [2.083, 4.799, 22.816], [0.389, 3.448, 21.127], [3.838, 8.637, 23.295], [2.087, 2.273, 23.007], [5.586, 7.524, 23.013], [2.083, 10.048, 22.811], [2.095, 7.715, 20.642], [0.472, 2.191, 19.412], [0.334, 10.007, 24.764], [0.337, 7.2, 24.824], [6.948, 2.124, 17.4], [0.32, 8.688, 21.209], [0.336, 8.636, 23.294], [3.717, 9.9, 17.159], [7.336, 3.393, 23.301], [9.25, 9.762, 20.425], [7.337, 7.201, 24.827], [3.837, 3.388, 23.298], [7.146, 6.066, 20.62], [5.889, 3.75, 16.805], [0.338, 1.948, 24.823], [9.084, 6.054, 24.402], [5.588, 2.275, 23.012], [9.077, 6.821, 18.249], [7.465, 2.561, 19.457], [5.587, 6.052, 24.402], [9.086, 2.276, 23.01], [0.335, 4.758, 24.769], [5.01, 6.432, 18.759], [10.008, 3.684, 13.831], [3.928, 3.641, 21.137], [2.086, 7.522, 23.009], [5.424, 9.0, 18.951], [7.335, 8.642, 23.298], [0.859, 1.482, 17.465], [4.043, 3.466, 16.632], [7.374, 3.508, 21.172], [3.56, 8.232, 14.259], [0.821, 6.111, 20.494], [9.257, 0.732, 11.956], [0.977, 5.362, 16.507], [10.321, 0.866, 15.611], [7.043, 7.323, 18.917], [9.411, 5.085, 16.859], [4.546, 7.005, 15.753], [9.208, 5.184, 20.623], [10.011, 3.084, 15.773], [8.555, 1.656, 9.247], [6.525, 0.552, 11.595], [1.427, 7.348, 15.996], [8.572, 10.283, 16.356], [6.613, 10.455, 17.497], [1.942, 3.434, 16.497], [6.432, 8.245, 16.758], [4.358, 0.603, 14.604], [2.874, 1.755, 12.425], [9.285, 7.529, 15.513], [6.79, 5.671, 16.647]]}, "structure_after_r2SCAN": {"cell_angstrom": [10.5, 10.5, 30.0], "elements": "O Si O O O O O O O O O O O Si Si Si O O Si Si O O O O Si Si O Si Si O Si O Si O O O O Si O Si Si O O O Si O O O O O Si O O O O O O O Si O Si O Si O O Si Si Si Si O O O Hf O O Hf Hf O O O O O O O O O O O O Hf O O O Hf O Hf O O O O O O Hf O Hf O O Hf Hf Hf O O Hf O O O Hf Hf O O O O Hf O Hf Hf O Hf O Hf O Hf O O Hf Hf O O O Hf O O O Hf O O O Ag O Ag O Y Y Y O Y O Ag Ag Ag O Y Y O Ag O O O", "tags": "011001110001000011001101111100011001001110000010100101100001111000110011111211222221112122211112112122211122112122221122112121221122211222111212111111111111111111111111", "positions_angstrom": [[9.02, 7.674, 6.055], [8.811, 6.769, 14.212], [2.398, 7.598, 10.943], [6.569, 7.898, 8.664], [5.704, 0.952, 7.706], [0.244, 9.071, 11.87], [8.481, 2.678, 13.056], [2.977, 1.667, 9.555], [7.184, 9.766, 6.117], [5.627, 4.313, 5.488], [6.888, 3.154, 7.373], [1.232, 2.87, 10.926], [9.786, 10.264, 6.014], [10.114, 6.482, 6.393], [3.222, 9.884, 6.335], [6.782, 3.162, 5.745], [10.533, 7.104, 10.214], [6.157, 1.378, 13.5], [4.653, 4.762, 6.754], [9.652, 3.538, 6.029], [5.64, 5.619, 10.267], [0.171, 4.902, 12.256], [3.261, 10.345, 7.887], [5.934, 2.893, 9.725], [6.868, 2.856, 13.414], [1.596, 6.767, 9.816], [1.862, 9.974, 10.201], [9.724, 7.89, 11.377], [9.175, 4.836, 8.651], [6.327, 1.685, 5.254], [5.993, 0.391, 6.182], [7.028, 10.401, 9.79], [2.816, 2.509, 10.93], [0.166, 2.249, 5.888], [3.303, 5.57, 6.33], [9.246, 7.174, 12.716], [5.41, 5.811, 7.72], [2.508, 6.942, 6.747], [0.457, 1.543, 13.398], [5.427, 4.078, 10.812], [7.644, 8.998, 9.337], [2.224, 7.022, 8.339], [3.272, 8.268, 6.254], [9.987, 6.098, 7.985], [8.67, 9.215, 6.545], [1.891, 0.118, 5.713], [8.363, 8.364, 10.645], [4.352, 3.371, 7.591], [2.468, 1.333, 15.016], [10.084, 5.055, 5.582], [0.534, 0.724, 6.417], [9.665, 4.135, 10.008], [1.067, 7.062, 6.035], [2.748, 9.438, 12.814], [6.237, 3.755, 12.153], [8.748, 9.251, 8.167], [8.274, 3.358, 5.173], [9.363, 3.619, 7.612], [5.638, 2.512, 8.179], [3.841, 3.762, 10.93], [6.476, 6.959, 15.748], [1.836, 3.563, 13.925], [0.564, 4.334, 10.851], [4.597, 10.316, 5.614], [0.81, 0.624, 8.046], [6.348, 6.304, 8.92], [2.059, 1.984, 13.612], [1.906, 9.049, 11.555], [2.168, 0.381, 8.936], [7.698, 5.417, 8.915], [7.195, 7.062, 14.299], [1.632, 5.168, 9.966], [9.82, 8.69, 17.16], [9.137, 5.209, 14.496], [7.715, 9.022, 20.983], [2.496, 0.879, 24.278], [2.192, 10.251, 17.944], [0.414, 9.492, 18.703], [4.245, 7.278, 24.71], [4.245, 10.085, 24.651], [7.744, 10.087, 24.658], [7.747, 2.028, 24.709], [4.246, 4.836, 24.656], [6.673, 0.993, 19.628], [2.144, 3.735, 18.747], [9.567, 1.275, 19.878], [9.486, 4.882, 22.702], [2.849, 8.286, 18.633], [9.494, 7.603, 22.895], [9.495, 0.881, 24.281], [5.994, 10.13, 22.697], [2.156, 0.832, 19.624], [3.837, 6.202, 20.633], [5.95, 9.969, 20.643], [6.376, 4.01, 18.865], [2.496, 6.13, 24.283], [6.652, 3.61, 14.794], [8.484, 9.38, 18.621], [9.484, 10.131, 22.696], [9.544, 3.783, 18.732], [7.743, 4.838, 24.664], [5.994, 4.882, 22.701], [5.997, 0.88, 24.282], [1.091, 9.44, 16.283], [5.736, 5.15, 20.447], [4.228, 8.912, 21.066], [4.245, 2.026, 24.708], [0.746, 3.466, 23.183], [2.544, 4.606, 20.538], [4.592, 8.035, 17.632], [2.493, 4.878, 22.7], [0.792, 3.517, 21.015], [4.247, 8.716, 23.18], [2.496, 2.351, 22.891], [5.996, 7.603, 22.897], [2.493, 10.126, 22.695], [2.495, 7.784, 20.563], [0.846, 2.27, 19.318], [0.743, 10.085, 24.648], [0.746, 7.278, 24.708], [7.343, 2.192, 17.278], [0.715, 8.761, 21.09], [0.746, 8.715, 23.178], [4.065, 9.983, 16.983], [7.746, 3.471, 23.185], [9.637, 9.832, 20.33], [7.747, 7.279, 24.711], [4.246, 3.467, 23.182], [7.536, 6.119, 20.54], [6.196, 3.765, 16.754], [0.747, 2.026, 24.707], [9.494, 6.132, 24.286], [5.998, 2.353, 22.896], [9.424, 6.853, 18.189], [7.862, 2.632, 19.352], [5.997, 6.131, 24.286], [9.496, 2.355, 22.894], [0.744, 4.836, 24.654], [5.391, 6.529, 18.694], [10.186, 3.641, 13.77], [4.327, 3.702, 21.013], [2.496, 7.6, 22.893], [5.798, 9.125, 18.843], [7.745, 8.72, 23.182], [1.173, 1.531, 17.381], [4.368, 3.339, 16.562], [7.796, 3.566, 21.058], [3.777, 8.312, 14.241], [1.226, 6.181, 20.371], [9.261, 0.564, 12.202], [1.275, 5.363, 16.391], [10.616, 0.878, 15.572], [7.41, 7.429, 18.897], [9.706, 5.111, 16.787], [4.825, 7.05, 15.718], [9.608, 5.254, 20.512], [10.262, 3.101, 15.699], [8.309, 1.883, 9.881], [6.509, 0.427, 11.717], [1.726, 7.346, 15.968], [8.898, 10.246, 16.22], [7.006, 10.516, 17.398], [2.256, 3.446, 16.399], [6.748, 8.265, 16.695], [4.717, 0.643, 15.103], [3.016, 1.696, 12.318], [9.549, 7.488, 15.449], [7.082, 5.683, 16.574]]}, "run_times": ["melt and quench of 2 cells with the learned potential PET-MAD, 64 runs (168 atoms): 2,908 to 5,626 s each on 4 vCPUs (AMD EPYC, Intel Xeon).", "r²SCAN relaxation, 120 runs (168 atoms): 112 to 866 s each on 16 vCPUs (AMD EPYC, Intel Xeon).", "HSE06 single point, 4 runs (168 atoms): 666 to 1,757 s each on 16 vCPUs (AMD EPYC, Intel Xeon)."]}